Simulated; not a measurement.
{"formula": "AgPuF5", "space_group": "C2/c", "property": "effective masses", "method": {"name": "r²SCAN without spin–orbit coupling or phonons, as the bare bands' conductivity masses, averaged over each edge's carriers at 300 K", "program": "The DFT code and BoltzTraP2 26.3.1"}, "notes": ["A carrier's mass is the harmonic mean over directions.", "The distance to the next band is the least at one k-point, among the states within 0.1 eV of the edge.", "A density-of-states mass is that of one band with both spins which would hold as many carriers.", "The moments are held in their order, which a real crystal may have lost at 300 K. Another order, even of nearly the same energy, can halve or double a heavy mass.", "In reality an actinide's 5f bands are much changed by spin–orbit coupling and by correlation, which are left out, so the figures for any edge that is made of them are only a rough guide.", "Coordinates of k are in the reciprocal axes of the conventional cell.", "The remaining notes are on the crystal's structure and ground state.", "A partly filled 5f shell has several states in r²SCAN, and a calculation can end in one that is up to 0.1 eV per atom above the lowest, with another gap and another ranking of the magnetic orders.", "r²SCAN puts the filled 5f levels of plutonium too high and the empty ones too low, so the real gap may be much wider than r²SCAN's, as it was by 1.5 to 2 eV in our tests of three dioxides.", "r²SCAN can choose the wrong magnetic order, or give one to a crystal that really has none."], "caution": "Some of these results are doubtful; see the notes after them.", "values": {"electron_mass_mₑ": 23, "electron_masses_by_direction_mₑ": {"at 9° from [10−1]": 14, "along b": 30, "at 6° from [101]": 40}, "electron_density_of_states_mass_mₑ": 13, "effective_density_of_conduction_states_at_300_K_per_cm3": 1.1e+21, "conduction_bottom_at": "near k = (0.16, 0, 0.23)", "distance_to_the_next_conduction_band_of_its_spin_eV": 0.0, "distance_to_the_conduction_bottom_of_the_other_spin_eV": 1.07, "hole_mass_mₑ": 10, "hole_masses_by_direction_mₑ": {"at 15° from [10−1]": 6.6, "along b": 12, "along [101]": 18}, "hole_density_of_states_mass_mₑ": 5.9, "effective_density_of_valence_states_at_300_K_per_cm3": 3.6e+20, "valence_top_at": "zone-boundary point k = (0, 1, 0)", "distance_to_the_next_valence_band_of_its_spin_eV": 0.0, "distance_to_the_valence_top_of_the_other_spin_eV": 0.17}, "structure": {"cell": {"a": 6.521, "b": 7.267, "c": 8.491, "beta": 93.33}, "sites": [["Ag", "4e", 0, 0.4927, 0.25], ["Pu", "4a", 0, 0, 0], ["F", "4e", 0, 0.8851, 0.25], ["F", "8f", -0.1461, 0.212, 0.3637], ["F", "8f", 0.1917, 0.5889, 1.0415]], "relaxed_in": "r²SCAN", "starting_structure": "a calculated one from the Alexandria database"}, "ground_state": {"method": "r²SCAN", "program": "dft", "energy_above_hull_meV_per_atom": 97, "magnetic_order": "ferromagnetic", "kind_of_order_is_decided_in_this_method": false}, "notes_on_the_results": {"notes": ["HSE06 puts the conduction bottom at Γ, so the electrons' masses may differ from these.", "HSE06 puts the valence top at zone-boundary point k = (0.5, 0.5, 0), so the holes' masses may differ from these.", "The gap of these bands, 1.15 eV, is well under HSE06's, 2.88, so their edges may be other states than the real ones, or have other shapes.", "The remaining notes are on the crystal's structure and ground state.", "The crystal's relaxation moved far from the starting structure.", "The ground state's moments on plutonium are the spins alone, without the orbital moments that spin–orbit coupling brings. The real moments on plutonium, and their order, may be quite different, or they may vanish.", "The magnetic order is undecided, since the lowest states are too close to rank with confidence.", "The gap depends on the order: in r²SCAN and on the same k-points, another state, with opposed spins and no net moment, has a gap that is 0.08 eV wider."], "on_the_method": {"known_error": "We have no test on magnets or on bands as narrow as its electrons' and holes', whose masses depend strongly on the functional, and whose real carriers often hop as small polarons."}}, "run_times": {"this_property": ["r²SCAN single point with band energies, 6 runs (14 atoms, 240 k-points, spin-polarised): from 28 s (bands at 46 k-points) to 1.8 min (bands at 320 k-points) on 16 vCPUs, summing to 6.4 min.", "BoltzTraP2, band interpolation and Boltzmann transport (14 atoms, 15 bands, 399 irreducible k-points): 8 s on 4 vCPUs (AMD EPYC).", "Together these used 1.7 vCPU-hours."]}}